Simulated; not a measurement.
{"formula": "K2CaCeO4", "space_group": "P2/m", "property": "electric field gradients and quadrupole couplings", "method": {"name": "r²SCAN", "program": "dft", "known_error": "In our tests on 74 crystals, 83 quadrupole couplings of various elements lay typically 10% from the measured ones, and within 25% four times in five, though small ones can be far off."}, "notes": ["The gradients are for atoms at rest. Vzz is the tensor's principal value of largest size. A coupling is the size of eQVzz/h, for the isotope's tabulated quadrupole moment Q (Stone, IAEA, INDC(NDS)-0833, 2021). A site's number counts its element's sites in the structure's order.", "Spin–orbit coupling is left out, which can move the gradients at and beside Ce. In our tests it moved some heavy elements' by next to nothing, and Bi's in Bi₂Se₃ by over half.", "The remaining notes are on the crystal's structure and ground state.", "The gap in r²SCAN is typically 20 to 30% too narrow, by our tests."], "structure": {"cell": {"a": 6.021, "b": 3.567, "c": 6.478, "beta": 107.92}, "sites": [["K", "1a", 0, 0, 0], ["K", "1e", 0.5, 0.5, 0], ["Ca", "1f", 0, 0.5, 0.5], ["Ce", "1g", 0.5, 0, 0.5], ["O", "2m", 0.2505, 0, 0.6863], ["O", "2n", 0.2811, 0.5, 0.309]], "relaxed_in": "r²SCAN", "starting_structure": "a calculated one from the Alexandria database"}, "values": {"sites": {"K1": {"Vzz_1e21_V_per_m2": -2.98, "asymmetry": 0.05, "Vzz_axis": "at 46° to its shortest bond (to O)", "isotope": "39K", "quadrupole_coupling_size_MHz": 4.35, "highest_NQR_line_MHz": 2.17}, "K2": {"Vzz_1e21_V_per_m2": -4.15, "asymmetry": 0.21, "Vzz_axis": "at 39° to its shortest bond (to O)", "isotope": "39K", "quadrupole_coupling_size_MHz": 6.05, "highest_NQR_line_MHz": 3.05}, "Ca": {"Vzz_1e21_V_per_m2": 3.13, "asymmetry": 0.29, "isotope": "43Ca", "quadrupole_coupling_size_MHz": 3.09, "highest_NQR_line_MHz": 0.656}, "Ce": {"Vzz_1e21_V_per_m2": 21.1, "asymmetry": 0.26}, "O1": {"Vzz_1e21_V_per_m2": 0.49, "asymmetry": 0.66, "isotope": "17O", "quadrupole_coupling_size_MHz": 0.302, "highest_NQR_line_MHz": 0.085}, "O2": {"Vzz_1e21_V_per_m2": -1.14, "asymmetry": 0.75, "isotope": "17O", "quadrupole_coupling_size_MHz": 0.706, "highest_NQR_line_MHz": 0.195}}}, "ground_state": {"method": "r²SCAN", "program": "dft", "energy_above_hull_meV_per_atom": 2, "magnetic_order": "none"}, "run_times": {"this_property": ["r²SCAN single point with electric field gradients (8 atoms, 288 k-points): 40 s on 4 vCPUs (Intel Xeon)."]}}